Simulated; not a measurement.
{"formula": "MgHfIrAl", "space_group": "F-43m", "property": "electronic permittivity and Born charges", "method": {"name": "HSE06 perturbation theory, with the ions held, on the structure from r²SCAN", "program": "dft", "known_error": "In our tests of HSE06 on 19 crystals without moments, the electronic permittivity was typically 2% from the measured one, and at worst 35% too low."}, "notes": ["The indices and the reflectance, at normal incidence, hold well below the gap and above the vibrations, and the polarisability is by Clausius and Mossotti's relation.", "The structure's stability wasn't tested in HSE06.", "The values leave out spin–orbit coupling.", "The remaining notes are on the crystal's structure and ground state.", "In an intermetallic compound, boride, carbide or silicide of a transition metal, the gap in r²SCAN can be too wide as well as too narrow."], "caution": "Some of these results are doubtful; see the notes after them.", "values": {"electronic_permittivity": 15.5, "refractive_index": 3.94, "principal_refractive_indices": [3.941, 3.941, 3.941], "birefringence": 0.0, "reflectance_below_the_gap": 0.354, "electronic_polarisability_Å3_per_formula_unit": 12.9, "electronic_permittivity_tensor": [[15.5, 0, 0], [0, 15.5, 0], [0, 0, 15.5]], "born_charges_e": [{"site": "Mg", "mean": 2.3}, {"site": "Hf", "mean": 2.29}, {"site": "Ir", "mean": -6.41}, {"site": "Al", "mean": 1.82}]}, "structure": {"cell": {"a": 6.387}, "sites": [["Mg", "4a", 0, 0, 0], ["Hf", "4c", 0.25, 0.25, 0.25], ["Ir", "4b", 0.5, 0.5, 0.5], ["Al", "4d", 0.75, 0.75, 0.75]], "relaxed_in": "r²SCAN", "starting_structure": "a calculated one from the Open Quantum Materials Database"}, "ground_state": {"method": "r²SCAN", "program": "dft", "energy_above_hull_meV_per_atom": 56, "magnetic_order": "none"}, "notes_on_the_results": {"notes": ["Where the gap without exact exchange is narrow or closed, as it is here, HSE06's electronic permittivity can be far off."]}, "run_times": {"this_property": ["HSE06 single point (4 atoms, 4×4×4 k-mesh): 8 s on 16 vCPUs (Intel Xeon).", "HSE06 DFPT permittivity and Born charges with their ground state (4 atoms, 4×4×4 k-mesh, 4×4×4 k-mesh for the field's response in a reduced basis, 8×8×8 k-mesh for the sum of the electric susceptibility, 3×3×3 k-mesh for the exact exchange in that response): 51 s on 16 vCPUs (Intel Xeon).", "Together these used 16 vCPU-minutes."]}}